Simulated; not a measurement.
{"formula": "NiCr2Te6", "space_group": "P-31m", "property": "relaxed structure and formation energy", "method": {"name": "r²SCAN+rVV10", "program": "dft", "known_error": "On layered crystals in our tests, it missed measured formation enthalpies by 0.08 eV per atom and volumes by 1.9% on average. Its competing phases and elements may have used any of our builds. Put on one zero, their energies agreed within 0.13 meV per atom in nine of ten, but about one magnetic run in fifty ended in another state."}, "notes": ["A learned potential took the relaxation's first steps, and DFT finished it. No distortion of lower symmetry was looked for, except any that an order of spins or orbitals brings, so the crystal may be unstable against one.", "The values with spin–orbit coupling rest on a further run, with no atom moved and the spins started along c. All the others leave it out.", "The hull is built from a list of measured and predicted phases of these elements, in the same method. Most of those were relaxed by a learned potential and then loosely by DFT, which in a few left the potential's cell as it was.", "In our tests the cohesive energies of 22 transition metals missed by 0.4 eV per atom on average, and a compound carries its elements' errors in proportion.", "The states at the Fermi level are averaged over about 0.1 eV.", "Our list of phases has no other structure of this formula, so none was compared.", "r²SCAN+rVV10 can give a metal moments that are too large, or that the real one lacks, and can choose the wrong order."], "values": {"formation_energy_eV_per_atom": -0.298, "energy_above_hull_meV_per_atom": 39, "cohesive_energy_eV_per_atom": 3.35, "band_gap_eV": 0.0, "states_at_fermi_level_per_eV_per_atom": 0.41, "unenhanced_sommerfeld_coefficient_mJ_per_K2_per_mol_of_atoms": 0.96, "density_g_per_cm3": 6.73, "volume_Å3_per_atom": 25.44, "magnetic_order": "antiferromagnetic", "kind_of_order_is_decided_in_this_method": true, "net_moment_μB_per_formula_unit": 0.0, "formation_energy_with_spin_orbit_eV_per_atom": -0.302, "band_gap_with_spin_orbit_eV": 0.0, "states_at_fermi_level_with_spin_orbit_per_eV_per_atom": 0.4, "dimensions_of_bonding": 2, "is_polar": false, "nearest_neighbours_Å": {"Ni–Te": 2.6, "Cr–Te": 2.69}, "neighbours": {"Ni": "6 Te at 2.60 Å [NiTe₆ octahedron]", "Cr": "6 Te at 2.69 Å [CrTe₆ octahedron, angles 84 to 94°]", "Te": "1 Ni at 2.60 Å and 2 Cr at 2.69 Å"}, "shortest_distances_of_other_pairs_Å": {"Ni–Cr": 3.89, "Cr–Cr": 3.89}, "lowest_mixture_of_other_formulas": [{"formula": "Cr5Te8", "space_group": "C2/m", "share_of_atoms": 0.578, "formation_energy_eV_per_atom": -0.442, "structure_is_from": "the Materials Project"}, {"formula": "NiTe2", "space_group": "P-3m1", "share_of_atoms": 0.333, "formation_energy_eV_per_atom": -0.245, "structure_is_from": "the Materials Project"}, {"formula": "Te", "share_of_atoms": 0.089}], "energy_above_that_mixture_meV_per_atom": 39}, "structure": {"cell": {"a": 6.731, "c": 5.836}, "sites": [["Ni", "1a", 0, 0, 0], ["Cr", "2c", "1/3", "2/3", 0], ["Te", "6k", 0.3222, 0, 0.2447]], "relaxed_in": "r²SCAN+rVV10", "before_relaxation": {"source": "a calculated one from the Alexandria database", "space_group": "P-31m", "cell": {"a": 6.703, "c": 5.944}, "sites": [["Ni", "1a", 0, 0, 0], ["Cr", "2c", "1/3", "2/3", 0], ["Te", "6k", 0.3248, 0, 0.2444]]}}, "notes_on_the_results": {"notes": ["Through its 6 Te, Ni shares edges with 6 Cr. Through its 6 Te, Cr shares edges with 3 Ni and 3 Cr.", "The strongest bonds, judged by their lengths, form layers, and the shortest contact between those is Te–Te at 3.69 Å.", "The formation energy is relative to ferromagnetic fcc Ni, antiferromagnetic bcc Cr and trigonal Te."]}, "run_times": {"relaxation_and_ground_state": ["The learned potential PET-OMat, first guess at the structure, which DFT may not use (9 atoms): 17 s on 4 vCPUs (AMD EPYC).", "r²SCAN+rVV10 single point, 2 runs (9 atoms): 12 s (252 k-points, light settings) and 16 s (4×4×4 k-mesh, spin-polarised) on 4 vCPUs (AMD EPYC).", "r²SCAN+rVV10 single point, 9 runs (spin-polarised, light settings): from 8 s (9 atoms, 288 k-points) to 29 s (18 atoms, 144 k-points) on 16 vCPUs (AMD EPYC), summing to 2.5 min.", "r²SCAN+rVV10 relaxation, 5 runs (spin-polarised): from 18 s (9 atoms, 252 k-points, 8 steps) to 35 s (18 atoms, 320 k-points, 5 steps) on 16 vCPUs (AMD EPYC), summing to 2.2 min.", "r²SCAN+rVV10 single point with band energies (18 atoms, 320 k-points, bands at 72 k-points, spin-polarised): 42 s on 16 vCPUs (AMD EPYC).", "r²SCAN+rVV10 single point with density of states (18 atoms, 48 k-points, 384-point k-mesh for the density of states, spin-polarised): 22 s on 16 vCPUs (AMD EPYC).", "r²SCAN+rVV10+SOC single point with density of states (18 atoms, 48 k-points, 384-point k-mesh for the density of states): 68 s on 16 vCPUs (AMD EPYC).", "Together these used 1.9 vCPU-hours."]}}